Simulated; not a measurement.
{"formula": "Ba2SnS3F2", "space_group": "Pnma", "property": "refractive index and optical absorption", "method": {"name": "r²SCAN by independent particles, moved to HSE06's gap, without excitons, local fields, phonons or spin–orbit coupling", "program": "dft", "known_error": "In our tests on 54 crystals with direct gaps over 1.2 eV, it missed the refractive index measured below the gap by 3% on average, while Abbe numbers were about a quarter too high, and absorption near the edge was often only half the measured."}, "notes": ["The onsets share the error of HSE06's gap. In our tests on 150 semiconductors to which it gave 1 to 4 eV, HSE06 missed the measured gap by 0.3 eV on average, and was up to about 1 eV too narrow in ionic ones.", "The remaining notes are on the crystal's structure and ground state.", "The gap in r²SCAN is typically 20 to 30% too narrow, by our tests."], "structure": {"cell": {"a": 6.255, "b": 19.333, "c": 6.361}, "sites": [["Ba", "8d", 0.247, 0.076, -0.0025], ["Sn", "4c", 0.3431, 0.25, 0.5838], ["S", "4c", 0.2368, 0.25, 0.9584], ["S", "8d", 0.2568, 0.6373, -0.0159], ["F", "8d", 0.0009, 0.4993, 0.2528]], "relaxed_in": "r²SCAN", "starting_structure": "a measured one from the Crystallography Open Database"}, "values": {"refractive_index_at_long_wavelengths": 2.07, "electronic_permittivity": 4.28, "refractive_index_at_589_nm": 2.15, "refractive_index_at_589_nm_by_polarisation": {"along a": 2.15, "along b": 2.21, "along c": 2.07}, "birefringence_at_long_wavelengths": 0.121, "birefringence_at_589_nm": 0.14, "abbe_number": 18, "onset_of_direct_absorption_at_1_per_μm_eV": 3.47, "onset_above_band_gap_eV": 0.01, "onset_of_direct_absorption_at_10_per_μm_eV": 4.04, "direct_absorption_at_589_nm_per_μm": 0, "efficiency_of_an_ideal_solar_cell_0.5_μm_thick_by_direct_absorption_percent": 1.4}, "ground_state": {"method": "r²SCAN", "program": "dft", "energy_above_hull_meV_per_atom": 0, "magnetic_order": "none"}, "notes_on_the_results": {"notes": ["Every transition is moved up by 0.67 eV, which makes the least direct gap 3.46 eV, as in HSE06. That is also its band gap.", "The transition across r²SCAN's least direct gap, at Γ, is allowed: its Kane energy 2|p|²/m is 2.10 eV, as a mean over polarisations (3.9 along a, 0.00 along b and 2.4 along c). That is summed over the 2 transitions within about 0.03 eV of the lowest. Another strong transition lies only 0.11 eV higher, and isn't counted.", "Some polarisation reaches 1 per μm at 3.46 eV, and at 3.69 eV all of them do, a spread of 0.23 eV. By axis, it is first reached at 3.46 eV along a, 3.69 eV along b and 3.46 eV along c.", "Up to 10 eV, the mean ε₂, smoothed, has peaks of 2.3 at 4.4 eV, 3.6 at 5.6 eV, 9.7 at 6.5 eV and 6.9 at 7.6 eV."]}, "run_times": {"this_property": ["HSE06 single point with band energies (32 atoms, 12 k-points, bands at 2 k-points): 28 s on 32 vCPUs (AMD EPYC).", "r²SCAN single point with independent-particle optics (32 atoms, 24 k-points, 181 empty bands): 15 min on 16 vCPUs (AMD EPYC).", "r²SCAN single point with independent-particle optics (32 atoms, 24 k-points, 1 k-point for the optics, 103 empty bands): 57 s on 4 vCPUs (AMD EPYC).", "Together these used 4.4 vCPU-hours."]}}